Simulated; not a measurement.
{"formula": "K5MnCl8", "space_group": "Cmmm", "property": "electric field gradients and quadrupole couplings", "method": {"name": "r²SCAN+U+rVV10 (U = 1.7 eV on Mn)", "program": "dft", "known_error": "In our tests on 74 crystals, none a known magnet or with a U, 83 quadrupole couplings lay typically 10% from the measured ones, but small ones can be far off, and in four salts with nearly degenerate d orbitals Fe's Mössbauer splittings were mostly 1.6 to 3 times too large."}, "notes": ["The gradients are for atoms at rest. Vzz is the tensor's principal value of largest size. A coupling is the size of eQVzz/h, for the isotope's tabulated quadrupole moment Q (Stone, IAEA, INDC(NDS)-0833, 2021). A site's number counts its element's sites in the structure's order.", "The gradients are those of the magnetic state, whose order, uneven filling of the orbitals or slight distortion can give a site a gradient or an asymmetry that the structure's symmetry forbids. Where it makes a site's atoms differ, the largest is given. An NQR line leaves out the hyperfine field of that order, which would split it.", "The remaining notes are on the crystal's structure and ground state.", "In our tests on five chlorides and bromides, the gap in r²SCAN with a U was up to 1.5 eV too narrow.", "r²SCAN+U+rVV10 can choose the wrong magnetic order, or give one to a crystal that really has none."], "caution": "The crystal's structure or ground state is in some doubt; see the notes after the results.", "values": {"sites": {"K1": {"Vzz_1e21_V_per_m2": 2.58, "asymmetry": 0.29, "isotope": "39K", "quadrupole_coupling_size_MHz": 3.77, "highest_NQR_line_MHz": 1.91}, "K2": {"Vzz_1e21_V_per_m2": 1.56, "asymmetry": 0.29, "isotope": "39K", "quadrupole_coupling_size_MHz": 2.27, "highest_NQR_line_MHz": 1.15}, "Mn": {"Vzz_1e21_V_per_m2": -3.84, "asymmetry": 0.02, "isotope": "55Mn", "quadrupole_coupling_size_MHz": 30.6, "highest_NQR_line_MHz": 9.19}, "Cl1": {"Vzz_1e21_V_per_m2": 0.39, "asymmetry": 0.6, "Vzz_axis": "along a", "isotope": "35Cl", "quadrupole_coupling_size_MHz": 0.765, "highest_NQR_line_MHz": 0.405}, "Cl2": {"Vzz_1e21_V_per_m2": 4.82, "asymmetry": 0.03, "Vzz_axis": "along b (towards a neighbouring Mn)", "isotope": "35Cl", "quadrupole_coupling_size_MHz": 9.53, "highest_NQR_line_MHz": 4.76}, "Cl3": {"Vzz_1e21_V_per_m2": 15.4, "asymmetry": 0.15, "Vzz_axis": "towards a neighbouring Mn", "isotope": "35Cl", "quadrupole_coupling_size_MHz": 30.4, "highest_NQR_line_MHz": 15.3}}}, "structure": {"cell": {"a": 8.676, "b": 12.358, "c": 8.627}, "sites": [["K", "2a", 0, 0, 0], ["K", "8m", 0.25, 0.25, 0.2537], ["Mn", "2d", 0, 0, 0.5], ["Cl", "4i", 0, 0.246, 0], ["Cl", "4j", 0, 0.2125, 0.5], ["Cl", "8o", 0.191, 0, 0.3097]], "relaxed_in": "r²SCAN+U+rVV10 (U = 1.7 eV on Mn)", "starting_structure": "a calculated one, made by putting other elements into a structure from the Materials Project or the Crystallography Open Database and relaxing it with the learned potential PET-OMat"}, "ground_state": {"method": "r²SCAN+U+rVV10", "program": "dft", "energy_above_hull_meV_per_atom": 50, "magnetic_order": "ferromagnetic", "kind_of_order_is_decided_in_this_method": false}, "notes_on_the_results": {"notes": ["By Löwdin's projections, Cl1's p orbital along the axis of Vzz holds 1.93 electrons, and the two across it 1.94 each on average; Cl2's p orbital along the axis of Vzz holds 1.88 electrons, and the two across it 1.94 each on average; Cl3's p orbital along the axis of Vzz holds 1.70 electrons, and the two across it 1.95 each on average. These counts move charge from anions to cations, so they compare only between sites with like neighbours, and to about 0.03 electron. In our tests such counts followed large changes of a gradient, but not always those of about 10%.", "The remaining notes are on the crystal's structure and ground state.", "The magnetic order is undecided, since the lowest states are too close to rank with confidence. The spins lie 7.5 Å or more apart and hardly couple, so they would be paramagnetic at all but the lowest temperatures.", "The electrons with a U may settle in several states, and this is the lowest that a search found in this cell."]}, "run_times": {"this_property": ["r²SCAN+U+rVV10 single point with electric field gradients (14 atoms, 90 k-points, spin-polarised): 42 s on 16 vCPUs (Intel Xeon).", "r²SCAN+U+rVV10 single point (14 atoms, 90 k-points, spin-polarised): 42 s on 16 vCPUs (Intel Xeon).", "Together these used 22 vCPU-minutes."]}}